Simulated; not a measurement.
{"formula": "Sr3PdAu3", "space_group": "C2/m", "property": "plasma frequency and Fermi velocity", "method": {"name": "r²SCAN", "program": "The DFT code and BoltzTraP2 26.3.1", "known_error": "In our tests on 28 metals, its plasma frequencies missed the measured ones by 13% in the median and were mostly too high, most of all in the magnets Fe and FeSn, at 1.7 and 2.6 times the measured."}, "notes": ["BoltzTraP2 interpolated the bands from 1093 irreducible k-points. The sums over the Fermi surface are at 300 K, without spin–orbit coupling. The plasma frequency is Drude's, unscreened. All electrons are taken to have one mean free path λ, which isn't calculated. Correlations that make electrons heavier are left out."], "structure": {"cell": {"a": 11.466, "b": 4.394, "c": 16.303, "beta": 110.31}, "sites": [["Sr", "4i", 0.0707, 0, 0.403], ["Sr", "4i", 0.1003, 0, 0.9223], ["Sr", "4i", 0.2565, 0, 0.2331], ["Pd", "4i", 0.2502, 0, 0.6315], ["Au", "4i", 0.38, 0, 0.4427], ["Au", "4i", 0.3846, 0, 0.9237], ["Au", "4i", 0.4638, 0, 0.7717]], "relaxed_in": "r²SCAN", "starting_structure": "a calculated one from the Alexandria database"}, "values": {"plasma_frequency_eV": 3.03, "rms_fermi_velocity_1e5_m_per_s": 5.04, "resistivity_times_mean_free_path_1e-16_ohm_m2": 29.8, "lowest_plasma_frequency_eV": 2.77, "highest_plasma_frequency_eV": 3.28, "resistivity_times_mean_free_path_along_best_axis_1e-16_ohm_m2": 26.8, "resistivity_times_mean_free_path_along_worst_axis_1e-16_ohm_m2": 36.7}, "ground_state": {"method": "r²SCAN", "program": "dft", "energy_above_hull_meV_per_atom": 14, "magnetic_order": "none"}, "notes_on_the_results": {"notes": ["The plasma frequency is 3.28 eV at 5° from [101], 3.02 along b and 2.77 at 16° from [10−1], with a root mean square of 3.03. On their own k-mesh, these sums have 0.38 states per eV and atom at the Fermi level.", "The resistivity times λ is 26.8 × 10⁻¹⁶ Ω m² at 15° from [101], 27.6 along b and 36.7 at 6° from [10−1], with a harmonic mean of 29.8."]}, "run_times": {"this_property": ["r²SCAN single point with band energies, 8 runs (14 atoms, 120 k-points): from 19 s (bands at 64 k-points) to 64 s (bands at 320 k-points) on 16 vCPUs (AMD EPYC), summing to 6.0 min.", "BoltzTraP2, band interpolation and Boltzmann transport, 4 runs (14 atoms, 7 bands): from 3 s (64 irreducible k-points) to 9 s (1,093 irreducible k-points) on 4 vCPUs (AMD EPYC), summing to 22 s.", "Together these used 98 vCPU-minutes."]}}